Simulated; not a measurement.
{"formula": "LaNi2Cu4", "space_group": "I4/mmm", "property": "electric field gradients and quadrupole couplings", "method": {"name": "r²SCAN", "program": "our DFT code", "known_error": "In our tests on 74 crystals, 83 quadrupole couplings of various elements lay typically 10% from the measured ones, and within 25% four times in five, though small ones can be far off."}, "notes": ["The gradients are for atoms at rest. Vzz is the tensor's principal value of largest size. A coupling is the size of eQVzz/h, for the isotope's tabulated quadrupole moment Q (Stone, IAEA, INDC(NDS)-0833, 2021).", "The gradient at Ni is less sure than the known error says. In our repeats of gradients over 0.3 × 10²¹ V/m² that passed our other checks, our DFT code's and VASP's sizes differed by over a quarter at 17 of 48 sites of Ni and 12 of 44 of Ir, against 4% of all others."], "caution": "Some of these results are doubtful; see the notes after them.", "structure": {"cell": {"a": 6.325, "c": 4.923}, "sites": [["La", "2a", 0, 0, 0], ["Ni", "4d", 0, 0.5, 0.25], ["Cu", "8h", 0.3065, 0.3065, 0]], "relaxed_in": "r²SCAN", "starting_structure": "a calculated one from the Alexandria database"}, "values": {"sites": {"La": {"Vzz_1e21_V_per_m2": -3.36, "asymmetry": 0.0, "isotope": "139La", "quadrupole_coupling_size_MHz": 16.7, "highest_NQR_line_MHz": 3.59}, "Ni": {"Vzz_1e21_V_per_m2": -0.69, "asymmetry": 0.0, "isotope": "61Ni", "quadrupole_coupling_size_MHz": 2.7, "highest_NQR_line_MHz": 1.35}, "Cu": {"Vzz_1e21_V_per_m2": 5.47, "asymmetry": 0.93, "Vzz_axis": "at right angles to c", "isotope": "63Cu", "quadrupole_coupling_size_MHz": 29.1, "highest_NQR_line_MHz": 16.5}}}, "ground_state": {"method": "r²SCAN", "program": "our DFT code", "energy_above_hull_meV_per_atom": 102, "magnetic_order": "none"}, "notes_on_the_results": {"notes": ["By Löwdin's projections, Cu's d orbitals hold 9.73 electrons, and dxy + dx²−y² − (dxz + dyz)/2 − dz² is +0.02, with z along the axis of Vzz. These counts move charge from anions to cations, so they compare only between sites with like neighbours, and to about 0.03 electron. A positive imbalance makes Vzz more positive, but uneven p orbitals, which aren't counted, often outweigh it.", "At La and Ni, a coarser mesh of k-points may change the gradient by up to a quarter, or by 0.04 × 10²¹ V/m² where it is small.", "Where the asymmetry is near 1, Vzz's sign and axis say little."]}, "run_times": {"this_property": ["Our DFT code, r²SCAN single point with electric field gradients (7 atoms, 4,000 k-points): 16 s on 16 vCPUs (AMD EPYC).", "Our DFT code, r²SCAN single point with electric field gradients (7 atoms, 13×13×13 k-mesh): 44 s on 4 vCPUs (Intel Xeon).", "Our DFT code, r²SCAN single point (7 atoms, 864 k-points): 46 s on 4 vCPUs (Intel Xeon).", "Together these used 10 vCPU-minutes."]}}